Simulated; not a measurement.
{"material": "amorphous SiO₂/largely crystalline HfO₂ with an oxide layer of 75% Zr and 25% Gd", "family": "dipole layers between amorphous silica and largely crystalline hafnia", "design": {"dopant": "Gd", "codopant": "Zr", "share": 75}, "added_cations_1e14_per_cm2": {"Gd": 1.81, "Zr": 5.44}, "method": "Learned potentials made this structure. NEP89 quenched the two films, and PET-MAD relaxed them, and then, with every mass set to 25 u, melted the middle of the stack at 5000 K, held it at 3200 K for 4.5 ps, cooled it to 1400 K in 9 ps and then to 100 K, and relaxed it. r²SCAN in VASP at 420 eV (PAW, Γ point, dipole correction) then relaxed it for up to 12 steps, towards 0.12 eV/Å. Atoms tagged 0 stayed where the potentials put them, and those tagged 2 moved as one body. A threshold shift is the vacuum step of a blank, which is the same stack with a layer of HfO₂, less this stack's. The learned potential is poor for open 4f shells, so it melted Y in place of Gd, and only the DFT relaxation tells the two apart. There Gd is trivalent, with its 4f electrons held in the core, so their levels are left out of the gap. Our DFT code has no PAW file of Eu, Gd or Yb with 4f in the core, so VASP calculated these cells. The undoped ones are our DFT code's.", "check_against_measurements": "This method missed its check: for six elements, differences between mean shifts were 0.32 V off, where 0.25 was allowed and predicting no change gives 0.44. That supports a large change's direction, and not its size. The other quantities are unchecked. Measured with Gd alone, in other stacks: about −0.35 V from a cap of unknown dose, though +0.11 V without the gate's silicon overlayer (Caraveo-Frescas et al., Applied Physics Letters, 2012). No measured shift was compared for Zr.", "limits": "There is no silicon channel, gate metal or fixed charge, and the layer was put at the interface by hand. The potentials have no explicit long-range electrostatics. PET-MAD's energies favour large dipoles more than r²SCAN's do, so it probably exaggerates differences between layers. The slab's free faces can set its gap. The melt's height is fixed by an assumed volume for each oxide, which the added thickness mostly repeats.", "note": "This is one small glass. Its step scatters from glass to glass by 0.6 to 1.2 V, depending on the layer, so only the mean of many is a prediction. A state's shares are of its weight inside VASP's PAW spheres, and another division would give other shares.", "zero_of_the_shifts": "The blank only adds HfO₂ to HfO₂, which should shift nothing, yet its vacuum step lies 0.26 ± 0.05 V from that of the stack with no layer, for an unknown cause. So the zero of these shifts is unsure by about that much, and those from the blank were mostly more negative than the measured ones. This layer's mean shift is negative from the blank and positive from the stack with no layer, so the calculation doesn't show which way it moves a threshold.", "threshold_shift_of_all_cells_V": {"mean": -0.094, "standard_error": 0.072, "cells": 128, "mean_from_the_stack_with_no_layer": 0.171}, "r2SCAN": {"vacuum_step_hafnia_less_silica_eV": -0.703, "slab_gap_eV": 3.994, "highest_filled_state_shares": {"Si": 0.0, "O": 0.92, "Hf": 0.08, "Zr": 0.0, "Gd": 0.0}, "lowest_empty_state_shares": {"Si": 0.02, "O": 0.14, "Hf": 0.4, "Zr": 0.43, "Gd": 0.02}, "threshold_shift_V": -1.138, "largest_force_left_eV_per_angstrom": 0.247, "dopants": {"Gd": {"effective_coordination_number": 5.12, "oxygen_bond_angstrom": 2.286, "share_of_its_oxygens_on_Si": 0.45, "share_of_its_oxygens_on_Hf": 0.36}, "Zr": {"effective_coordination_number": 4.9, "oxygen_bond_angstrom": 2.057, "share_of_its_oxygens_on_Si": 0.38, "share_of_its_oxygens_on_Hf": 0.62}}, "Si_O_Si_bridges": 41, "oxygens_on_one_Si": 14, "O_O_bonds": 0}, "structure_from_the_learned_potentials": {"cell_angstrom": [10.5, 10.5, 29.0], "elements": "Si O O O O Si Si O O O Si O Si O O Si Si O Si Si O O O O O O O Si O O Si O O O O O O O Si O Si Si O O Si O Si O O O O Si O O O O Si O O O Si O O Si O O Si O O Si Si Si O O O O Hf O O Hf Hf O O O O O Hf O O O O O Hf O O O Hf O O O O O O Hf O O Hf Hf Hf O O O O O Hf O O Hf Hf Hf O O Hf O O Hf O O O O Hf Hf O O Hf O Hf O Hf Hf O Hf Hf O O Zr O O O Gd Zr O O O O O O O O Gd Zr O Zr Zr Zr O O", "tags": "11111010010010001101010101001101001111001001101010010010000111100101101111211121121112111212112221221111212212122111111222222121212211222212222211111111111111111111111", "positions_angstrom": [[8.852, 4.842, 11.573], [7.176, 1.374, 17.915], [4.22, 7.449, 12.53], [7.81, 9.769, 11.794], [9.082, 8.161, 14.703], [1.683, 9.349, 5.858], [9.118, 6.991, 9.468], [3.358, 4.165, 8.454], [4.925, 0.256, 5.616], [8.434, 8.383, 9.828], [9.61, 0.079, 6.043], [5.833, 0.377, 8.083], [3.058, 2.017, 11.387], [0.012, 7.313, 8.735], [5.95, 8.423, 5.287], [5.747, 9.278, 8.353], [8.038, 2.244, 10.029], [2.219, 3.319, 11.941], [7.364, 8.308, 6.131], [5.934, 1.534, 12.317], [2.105, 6.207, 7.702], [2.193, 8.482, 11.266], [8.967, 1.576, 5.865], [6.788, 7.282, 11.573], [4.511, 8.769, 7.407], [5.854, 9.065, 9.942], [7.072, 8.589, 7.714], [4.584, 9.181, 5.813], [9.166, 1.297, 10.748], [2.324, 0.646, 11.782], [1.116, 0.447, 8.164], [2.652, 9.73, 14.2], [8.209, 4.13, 6.555], [3.106, 8.949, 5.135], [0.015, 9.812, 11.839], [4.408, 2.254, 12.269], [6.646, 2.255, 13.562], [5.481, 0.013, 12.704], [8.014, 2.541, 6.787], [8.266, 6.064, 8.455], [8.719, 1.759, 17.566], [0.682, 6.831, 7.33], [0.907, 7.991, 6.252], [2.002, 5.954, 12.203], [7.18, 8.624, 10.824], [1.533, 2.036, 8.149], [9.146, 0.174, 11.945], [8.243, 2.182, 8.359], [1.413, 4.868, 9.928], [2.145, 10.183, 7.17], [6.48, 2.259, 6.379], [1.465, 9.906, 11.148], [10.131, 0.107, 7.6], [10.202, 5.732, 6.674], [6.638, 1.788, 10.824], [7.892, 6.78, 5.962], [8.597, 5.654, 6.905], [3.987, 2.076, 7.189], [8.492, 9.428, 5.723], [9.328, 6.192, 10.845], [1.306, 4.64, 11.533], [3.468, 6.462, 10.069], [8.313, 3.783, 10.46], [5.31, 1.259, 6.82], [0.48, 10.253, 5.164], [3.475, 2.004, 9.845], [3.064, 2.584, 8.387], [1.278, 10.301, 9.607], [9.035, 1.682, 15.99], [2.675, 5.5, 9.022], [2.998, 7.107, 11.544], [2.204, 6.851, 16.906], [3.902, 0.224, 20.169], [4.875, 4.89, 13.69], [2.122, 9.361, 22.051], [5.756, 8.523, 18.236], [5.583, 1.601, 19.737], [7.013, 0.176, 20.131], [9.121, 9.361, 22.049], [3.885, 9.592, 18.402], [2.2, 6.928, 19.854], [3.872, 9.035, 23.864], [2.022, 3.188, 18.178], [2.127, 5.703, 18.137], [9.309, 5.692, 18.109], [2.118, 1.388, 21.849], [0.32, 4.126, 18.746], [0.415, 5.523, 20.207], [3.82, 5.494, 20.182], [5.621, 4.109, 22.049], [7.038, 3.563, 16.196], [9.122, 4.113, 22.053], [5.723, 6.995, 19.809], [3.888, 8.062, 19.868], [3.871, 1.342, 23.804], [0.37, 6.594, 23.814], [3.873, 10.474, 22.333], [4.295, 9.199, 16.318], [7.372, 6.593, 23.809], [2.122, 4.113, 22.048], [0.463, 8.004, 19.818], [5.86, 3.38, 18.621], [0.803, 0.052, 20.1], [3.872, 4.185, 18.479], [0.374, 3.783, 23.863], [3.821, 2.77, 19.928], [5.621, 7.888, 23.439], [0.37, 10.476, 22.334], [5.413, 7.394, 16.501], [7.37, 3.783, 23.865], [7.487, 8.073, 19.917], [0.37, 9.036, 23.863], [9.119, 1.389, 21.853], [4.867, 0.831, 17.978], [2.203, 0.461, 15.697], [7.268, 6.434, 16.599], [0.457, 2.801, 20.108], [7.326, 4.762, 17.85], [9.174, 6.961, 19.717], [9.121, 7.889, 23.44], [9.122, 6.64, 21.855], [3.873, 6.593, 23.811], [5.621, 2.637, 23.439], [5.619, 1.388, 21.853], [0.371, 1.343, 23.806], [2.053, 1.674, 19.735], [7.37, 9.034, 23.864], [2.241, 8.204, 17.919], [5.619, 6.636, 21.856], [7.484, 9.812, 16.361], [9.121, 2.638, 23.439], [2.12, 7.89, 23.443], [3.591, 6.575, 16.171], [7.35, 5.524, 19.957], [0.372, 5.228, 22.34], [5.622, 9.359, 22.047], [3.872, 5.226, 22.338], [7.372, 1.342, 23.81], [7.589, 9.666, 18.424], [7.372, 5.225, 22.338], [2.12, 6.64, 21.858], [2.122, 2.638, 23.435], [7.373, 10.476, 22.336], [3.871, 3.784, 23.863], [5.363, 5.866, 18.099], [4.562, 9.538, 14.179], [9.007, 3.238, 18.164], [0.851, 6.881, 16.131], [1.836, 2.136, 14.922], [8.45, 3.206, 14.407], [5.664, 2.06, 16.514], [2.224, 0.343, 17.914], [4.222, 3.456, 16.515], [9.383, 0.471, 18.317], [4.428, 1.1, 15.14], [10.322, 4.274, 12.121], [9.378, 4.931, 15.267], [9.209, 8.394, 18.057], [7.81, 4.979, 12.802], [3.63, 3.232, 14.303], [0.454, 9.593, 18.397], [5.82, 7.804, 14.572], [9.092, 10.059, 15.195], [9.331, 6.671, 15.997], [5.967, 6.347, 13.137], [0.403, 10.052, 16.173], [9.1, 0.766, 13.466]]}, "structure_after_r2SCAN": {"cell_angstrom": [10.5, 10.5, 29.0], "elements": "Si O O O O Si Si O O O Si O Si O O Si Si O Si Si O O O O O O O Si O O Si O O O O O O O Si O Si Si O O Si O Si O O O O Si O O O O Si O O O Si O O Si O O Si O O Si Si Si O O O O Hf O O Hf Hf O O O O O Hf O O O O O Hf O O O Hf O O O O O O Hf O O Hf Hf Hf O O O O O Hf O O Hf Hf Hf O O Hf O O Hf O O O O Hf Hf O O Hf O Hf O Hf Hf O Hf Hf O O Zr O O O Gd Zr O O O O O O O O Gd Zr O Zr Zr Zr O O", "tags": "11111010010010001101010101001101001111001001101010010010000111100101101111211121121112111212112221221111212212122111111222222121212211222212222211111111111111111111111", "positions_angstrom": [[9.006, 4.771, 11.498], [7.63, 1.227, 17.545], [4.321, 7.466, 12.489], [7.889, 9.6, 11.803], [9.619, 7.994, 14.409], [1.683, 9.349, 5.858], [9.13, 6.981, 9.461], [3.358, 4.165, 8.454], [4.925, 0.256, 5.616], [8.47, 8.393, 9.77], [9.61, 0.079, 6.043], [5.833, 0.377, 8.083], [3.154, 1.957, 11.377], [0.012, 7.313, 8.735], [5.95, 8.423, 5.287], [5.747, 9.278, 8.353], [8.127, 2.161, 10.018], [2.342, 3.289, 11.876], [7.364, 8.308, 6.131], [6.013, 1.426, 12.416], [2.105, 6.207, 7.702], [2.304, 8.442, 11.178], [8.967, 1.576, 5.865], [6.791, 7.121, 11.275], [4.511, 8.769, 7.407], [5.869, 9.101, 9.944], [7.072, 8.589, 7.714], [4.584, 9.181, 5.813], [9.229, 1.09, 10.569], [2.373, 0.603, 11.747], [1.116, 0.447, 8.164], [2.848, 9.549, 14.031], [8.209, 4.13, 6.555], [3.106, 8.949, 5.135], [0.095, 9.664, 11.773], [4.501, 2.119, 12.27], [6.703, 2.075, 13.751], [5.628, -0.125, 12.659], [8.014, 2.541, 6.787], [8.266, 6.064, 8.455], [9.194, 1.598, 17.311], [0.682, 6.831, 7.33], [0.907, 7.991, 6.252], [2.111, 5.929, 12.208], [7.196, 8.566, 10.755], [1.533, 2.036, 8.149], [9.223, 0.026, 11.812], [8.243, 2.182, 8.359], [1.429, 4.889, 9.935], [2.145, 10.183, 7.17], [6.48, 2.259, 6.379], [1.548, 9.849, 11.106], [10.131, 0.107, 7.6], [10.202, 5.732, 6.674], [6.806, 1.78, 10.98], [7.892, 6.78, 5.962], [8.597, 5.654, 6.905], [3.987, 2.076, 7.189], [8.492, 9.428, 5.723], [9.384, 6.17, 10.825], [1.435, 4.611, 11.533], [3.542, 6.415, 10.055], [8.524, 3.677, 10.413], [5.31, 1.259, 6.82], [0.48, 10.253, 5.164], [3.53, 1.975, 9.819], [3.064, 2.584, 8.387], [1.32, 10.28, 9.583], [9.521, 1.5, 15.739], [2.675, 5.5, 9.022], [3.087, 7.074, 11.519], [2.812, 6.721, 16.543], [4.482, 0.077, 19.776], [4.856, 4.752, 13.084], [2.716, 9.22, 21.662], [6.299, 8.422, 17.928], [6.145, 1.461, 19.336], [7.58, 0.053, 19.775], [9.715, 9.22, 21.661], [4.425, 9.486, 17.999], [2.766, 6.804, 19.488], [4.467, 8.894, 23.475], [2.6, 3.068, 17.829], [2.768, 5.589, 17.783], [9.909, 5.526, 17.76], [2.712, 1.248, 21.461], [0.883, 3.956, 18.392], [1.012, 5.365, 19.825], [4.423, 5.387, 19.832], [6.216, 3.968, 21.661], [7.556, 3.457, 15.926], [9.716, 3.972, 21.664], [6.266, 6.892, 19.465], [4.431, 7.939, 19.47], [4.465, 1.201, 23.415], [0.965, 6.453, 23.425], [4.467, 10.333, 21.944], [4.897, 9.035, 15.945], [7.966, 6.452, 23.42], [2.717, 3.972, 21.659], [1.034, 7.848, 19.464], [6.441, 3.302, 18.39], [1.38, -0.078, 19.751], [4.471, 4.07, 18.197], [0.968, 3.642, 23.474], [4.387, 2.62, 19.588], [6.215, 7.748, 23.051], [0.965, 10.335, 21.945], [6.067, 7.265, 16.208], [7.964, 3.642, 23.476], [8.053, 7.928, 19.582], [0.965, 8.896, 23.474], [9.713, 1.248, 21.464], [5.352, 0.738, 17.572], [2.527, 0.446, 15.404], [7.878, 6.292, 16.31], [1.028, 2.64, 19.74], [7.886, 4.613, 17.567], [9.748, 6.803, 19.361], [9.715, 7.748, 23.051], [9.717, 6.499, 21.467], [4.467, 6.452, 23.423], [6.215, 2.496, 23.05], [6.213, 1.247, 21.464], [0.965, 1.202, 23.417], [2.632, 1.538, 19.37], [7.964, 8.893, 23.475], [2.781, 8.088, 17.524], [6.213, 6.495, 21.467], [7.959, 9.554, 16.085], [9.716, 2.497, 23.05], [2.715, 7.749, 23.054], [4.216, 6.482, 15.813], [7.949, 5.413, 19.606], [0.966, 5.087, 21.952], [6.217, 9.218, 21.659], [4.467, 5.086, 21.949], [7.966, 1.201, 23.421], [8.136, 9.489, 18.141], [7.966, 5.084, 21.949], [2.714, 6.499, 21.47], [2.716, 2.497, 23.047], [7.967, 10.335, 21.947], [4.466, 3.643, 23.474], [5.946, 5.759, 17.767], [4.707, 9.091, 13.875], [9.524, 3.079, 17.885], [1.473, 6.644, 15.728], [1.914, 2.081, 14.654], [8.909, 3.031, 14.215], [6.111, 1.923, 16.026], [2.729, 0.221, 17.551], [4.814, 3.459, 16.23], [9.858, 0.313, 18.065], [4.449, 1.138, 15.006], [10.449, 4.229, 12.094], [9.956, 4.748, 14.955], [9.757, 8.217, 17.735], [7.938, 4.837, 12.709], [3.723, 3.279, 14.273], [0.973, 9.45, 18.07], [6.269, 7.5, 14.235], [9.52, 9.88, 14.929], [9.934, 6.498, 15.684], [6.175, 6.066, 12.843], [0.796, 9.894, 15.941], [9.24, 0.728, 13.273]]}, "run_times": ["melt and quench of 2 cells with the learned potential PET-MAD, 64 runs (167 atoms): 2,199 to 8,080 s each on 4 vCPUs (AMD EPYC, Intel Xeon).", "r²SCAN relaxation in VASP, 128 runs (167 atoms): 835 to 5,429 s each on 16 vCPUs (AMD EPYC, Intel Xeon).", "HSE06 single point in VASP, 4 runs (167 atoms): 1,705 to 3,071 s each on 16 vCPUs (AMD EPYC, Intel Xeon)."]}